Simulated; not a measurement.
{"title": "The residual resistivity of RuAl (CsCl type) with vacancies on sites of Ru, 2.8 for each 100 of all its sites, which is 6% of its Ru sites", "composition, at.%": {"Ru": 48.5, "Al": 51.5}, "the perfect crystal": "RuAl (CsCl type), Pm-3m (221)", "series": ["The residual resistivity of RuAl (CsCl type) with vacancies on sites of Ru", "The residual resistivity of RuAl (CsCl type) with defects, about 3 for each 100 of all the crystal's sites", "The residual resistivity of aluminides with vacancies on sites of the other element, about 3 for each 100 of all the crystal's sites"], "method": "The Kubo–Greenwood formula, summed by our own script on the levels and velocities of plane-wave PAW DFT in VASP 6.6.1, in r²SCAN, PBEsol and LDA, all on structures that PBEsol relaxed at 400 eV on 2×2×2 k-points. Each method has one self-consistent run on each cell, on 8 other inequivalent k-points, at 400 eV, with a Gaussian smearing of 0.1 eV and the PBE PAW datasets Al and Ru. The runs have no spin, and no moments were tried. A periodic cell conducts perfectly by itself, so each one's conductivity, as a mean over directions, was summed with an added scattering rate η of 0.1 to 0.5 eV (a Lorentzian's half width), and fitted to 1/(ρ + aη) + cη. The result is the cells' mean ρ, and the extrapolation is our own. The atoms are at rest, so it leaves out phonons, as well as grain boundaries, surfaces, spin–orbit coupling and localisation beyond the cell.", "structures found by": "Three supercells of different shapes each had 106 Ru and 106 Al sites. In each, 6 random Ru atoms were taken out. Each cell was shaken and relaxed on the learned potential PET-MAD, and PBEsol then relaxed its atoms and its cell. The disorder is frozen in, and wasn't annealed. We didn't calculate whether the crystal would hold so much, or would hold it in this form, so a real film may instead have other defects, clusters or a second phase.", "our tests": "We compared about 680 of our results with about 3 defects for each 100 sites, in PBEsol, with the dilute limit by another method and program, which they needn't match exactly. In hosts with ample carriers, about 530 defects with no spin gave a median of 0.99 times that limit, with four fifths between 0.78 and 1.22 times, and all between 0.3 and 2.5. Another 70 weak scatterers, whose limit is under 5 µΩ·cm, gave 0.8 to 2.3 times, and 34 that were run with spin 0.2 to 1.9. In semimetals and other hosts with few carriers, 46 gave 0.1 to 3.3 times. That leaves out the cases that we call unresolved and ten whose guests lay in another place, and no larger amount was compared. The functionals share these errors, so their spread is no bound on them.", "lab check": "This method narrowly passed its lab check on crystals. r²SCAN (or PBEsol, for three with moments) was off by a factor of 1.32 on average, where our limit for passing is 1.35, against the measured residual resistivities of 21 crystals with 2 to 26% of vacancies or solutes. It gave 0.6 to 1.3 times the measured value, but 3.5 times for one nitride whose perfect crystal is unstable. It put in the right order all ten pairs that differ only in amount, and whose measured values differ by over 20%. None had interstitials or exchanged atoms, and none was of NiAl, TiN, Ru, Mo, Rh or Ir.", "results": {"r²SCAN": {"the residual resistivity, in µΩ·cm": 18.6, "the same from each cell alone, µΩ·cm": [18.0, 17.5, 20.1], "the same from η of 0.2 to 0.6 eV, µΩ·cm": 20.2, "the same for the perfect crystal, which should give zero, µΩ·cm": 0.2, "states at the Fermi level, per eV and atom": 0.75, "the perfect crystal's states there": 0.78}, "PBEsol": {"the residual resistivity, in µΩ·cm": 18.8, "the same from each cell alone, µΩ·cm": [18.2, 17.6, 20.5], "the same from η of 0.2 to 0.6 eV, µΩ·cm": 20.3, "the same for the perfect crystal, which should give zero, µΩ·cm": 0.2, "states at the Fermi level, per eV and atom": 0.79, "the perfect crystal's states there": 0.81}, "LDA": {"the residual resistivity, in µΩ·cm": 18.8, "the same from each cell alone, µΩ·cm": [18.2, 17.8, 20.4], "the same from η of 0.2 to 0.6 eV, µΩ·cm": 20.4, "the same for the perfect crystal, which should give zero, µΩ·cm": 0.2, "states at the Fermi level, per eV and atom": 0.79, "the perfect crystal's states there": 0.81}}, "the methods' range, as % of their mean": 1, "the resistivity over the number of defects for each 100 of all the sites, µΩ·cm": {"r²SCAN": 6.6, "PBEsol": 6.6, "LDA": 6.6}, "the relaxed cells, in PBEsol": {"density, g/cm³": 7.73, "the perfect crystal's density, g/cm³": 8.06, "swelling over the perfect crystal with as many sites, % by volume (unsure by 0.5 points or more)": -0.4, "the largest principal strain of any cell against the perfect crystal, at equal volumes, % (unsure by up to 2 points)": 0.1, "rms move of the atoms from their sites, Å": 0.02, "shortest and typical distance from an atom of the first element to the nearest of the second, Å": {"Ru–Ru": [2.92, 2.95], "Ru–Al": [2.54, 2.56], "Al–Al": [2.87, 2.95]}}, "the first cell": {"vectors, Å": [[-0.003, -11.885, 5.948], [2.968, -5.947, -11.905], [14.863, 2.978, 2.98]], "atoms, Å": [["Al", 4.4, -10.35, -7.5], ["Al", 4.45, -16.35, -4.47], ["Al", 4.47, -13.36, -4.48], ["Al", 4.46, -13.39, -1.49], ["Al", 4.45, -10.41, -4.46], ["Al", 4.45, -10.4, -1.5], ["Al", 4.47, -10.41, 1.5], ["Al", 4.48, -10.42, 4.43], ["Al", 4.46, -7.48, -7.44], ["Al", 4.47, -7.43, -4.46], ["Al", 4.46, -7.43, -1.5], ["Al", 4.44, -7.42, 1.48], ["Al", 4.44, -7.41, 4.47], ["Al", 4.47, -4.44, -7.44], ["Al", 4.45, -4.45, -4.45], ["Al", 4.45, -4.45, -1.48], ["Al", 4.47, -4.46, 1.48], ["Al", 7.43, -10.41, -7.44], ["Al", 4.46, -13.36, 1.5], ["Al", 4.47, -1.47, -1.49], ["Al", 4.47, -1.46, 1.5], ["Al", 7.45, -16.37, -4.43], ["Al", 7.41, -13.36, -4.49], ["Al", 7.42, -13.37, -1.49], ["Al", 7.44, -10.41, -4.46], ["Al", 7.43, -10.4, -1.5], ["Al", 7.41, -10.41, 1.49], ["Al", 7.41, -10.4, 4.46], ["Al", 7.42, -7.42, -7.43], ["Al", 7.42, -7.44, -4.47], ["Al", 7.42, -7.43, -1.49], ["Al", 7.43, -7.42, 1.47], ["Al", 7.43, -7.43, 4.47], ["Al", 10.39, -13.37, -4.48], ["Al", 7.43, -4.47, -7.46], ["Al", 7.44, -4.45, -4.46], ["Al", 7.42, -4.45, -1.48], ["Al", 7.42, -4.45, 1.48], ["Al", 7.43, -4.46, 4.46], ["Al", 7.42, -13.36, 1.49], ["Al", 7.41, -1.47, -1.5], ["Al", 7.42, -1.47, 1.5], ["Al", 10.38, -7.42, -7.45], ["Al", 10.38, -4.47, -10.4], ["Al", 10.41, -13.37, -1.48], ["Al", 10.39, -10.4, -4.46], ["Al", 10.39, -10.4, -1.5], ["Al", 10.41, -10.4, 1.48], ["Al", 10.4, -10.4, 4.47], ["Al", 10.41, -7.43, -4.45], ["Al", 10.41, -7.42, -1.5], ["Al", 10.39, -7.43, 1.49], ["Al", 10.39, -7.43, 4.46], ["Al", 13.36, -13.37, -4.46], ["Al", 10.39, -4.47, -7.44], ["Al", 10.4, -4.46, -4.46], ["Al", 10.4, -4.45, -1.49], ["Al", 10.39, -4.45, 1.49], ["Al", 10.4, -4.45, 4.46], ["Al", 10.4, -1.49, -4.47], ["Al", 10.4, -1.48, -1.47], ["Al", 10.4, -1.48, 1.48], ["Al", 13.37, -7.44, -7.44], ["Al", 10.4, 1.49, 1.49], ["Al", 13.37, -13.37, -1.49], ["Al", 13.38, -10.4, -4.47], ["Al", 13.38, -10.4, -1.49], ["Al", 13.37, -10.4, 1.48], ["Al", 13.36, -10.39, 4.47], ["Al", 13.37, -7.43, -4.47], ["Al", 13.38, -7.42, -1.49], ["Al", 13.38, -7.42, 1.48], ["Al", 13.37, -7.43, 4.46], ["Al", 13.38, -7.42, 7.45], ["Al", 13.37, -4.45, -7.44], ["Al", 13.39, -4.44, -4.45], ["Al", 13.4, -4.45, -1.5], ["Al", 13.38, -4.46, 1.49], ["Al", 13.36, -4.46, 4.46], ["Al", 16.34, -10.4, -4.46], ["Al", 13.4, -1.5, -4.45], ["Al", 13.38, -1.49, -1.49], ["Al", 13.36, -1.48, 1.5], ["Al", 13.38, -1.47, 4.48], ["Al", 13.37, 1.49, 1.49], ["Al", 16.36, -4.47, -7.43], ["Al", 16.35, -13.36, -1.5], ["Al", 16.35, -10.39, -1.49], ["Al", 16.35, -10.39, 1.49], ["Al", 1.49, -13.37, 1.48], ["Al", 16.36, -7.42, -4.5], ["Al", 16.35, -7.44, -1.47], ["Al", 1.49, -10.4, -1.5], ["Al", 1.49, -10.39, 1.48], ["Al", 1.47, -10.41, 4.46], ["Al", 16.36, -4.46, -4.47], ["Al", 16.33, -4.43, -1.5], ["Al", 1.48, -7.44, -1.49], ["Al", 1.5, -7.44, 1.48], ["Al", 4.47, -13.37, -7.44], ["Al", 16.33, -1.5, -4.43], ["Al", 1.49, -4.47, -4.47], ["Al", 1.49, -4.45, -1.49], ["Al", 1.46, -4.44, 1.5], ["Al", 1.49, -1.48, -1.48], ["Al", 4.44, -7.43, -10.41], ["Ru", 14.86, -2.99, 5.94], ["Ru", 17.83, -2.98, -8.91], ["Ru", 2.99, -14.84, -5.96], ["Ru", 2.96, -14.85, -2.98], ["Ru", 2.99, -11.86, -5.98], ["Ru", 2.98, -11.9, -2.98], ["Ru", 2.98, -11.89, 0.01], ["Ru", 2.96, -11.89, 2.98], ["Ru", 2.99, -8.92, -5.94], ["Ru", 2.98, -8.91, -2.98], ["Ru", 2.98, -8.92, -0.01], ["Ru", 2.99, -8.92, 2.99], ["Ru", 2.95, -5.93, -8.91], ["Ru", 3.0, -5.97, -5.97], ["Ru", 2.95, -5.94, -2.98], ["Ru", 2.96, -5.93, -0.01], ["Ru", 2.95, -5.91, 2.99], ["Ru", 2.96, -2.99, -5.95], ["Ru", 2.98, -2.95, -2.97], ["Ru", 2.96, -2.96, 0.02], ["Ru", 3.0, 0.0, 0.0], ["Ru", 5.95, -14.89, -5.96], ["Ru", 5.96, -14.86, -3.0], ["Ru", 5.94, -11.87, -3.0], ["Ru", 5.94, -11.89, -0.01], ["Ru", 5.96, -8.92, -8.91], ["Ru", 5.94, -8.93, -3.01], ["Ru", 5.94, -8.93, 0.02], ["Ru", 5.94, -8.89, 2.96], ["Ru", 5.92, -8.92, 5.95], ["Ru", 5.92, -5.98, -8.91], ["Ru", 5.96, -5.93, -5.96], ["Ru", 5.95, -5.96, -2.99], ["Ru", 5.94, -5.94, -0.01], ["Ru", 5.94, -5.95, 2.98], ["Ru", 5.95, -2.96, -5.93], ["Ru", 5.95, -2.97, -2.97], ["Ru", 5.94, -2.94, 0.0], ["Ru", 5.93, -2.97, 2.99], ["Ru", 5.95, 0.01, 0.0], ["Ru", 8.92, -14.84, -2.97], ["Ru", 8.89, -11.87, -5.95], ["Ru", 8.91, -11.89, -2.98], ["Ru", 8.9, -11.88, 0.01], ["Ru", 8.92, -11.88, 2.97], ["Ru", 8.89, -8.92, -5.96], ["Ru", 8.91, -8.91, -2.98], ["Ru", 8.92, -8.91, -0.01], ["Ru", 8.9, -8.93, 2.97], ["Ru", 8.91, -8.91, 5.95], ["Ru", 8.9, -5.96, -5.94], ["Ru", 8.92, -5.94, -2.96], ["Ru", 8.92, -5.94, -0.01], ["Ru", 8.91, -5.94, 2.97], ["Ru", 8.91, -2.98, -5.97], ["Ru", 8.9, -2.95, -2.97], ["Ru", 8.91, -2.96, 0.0], ["Ru", 8.9, -2.96, 2.97], ["Ru", 8.89, 0.01, 0.0], ["Ru", 11.87, -14.87, -2.98], ["Ru", 11.89, -11.88, -5.95], ["Ru", 11.88, -11.89, -2.98], ["Ru", 11.89, -11.89, 0.0], ["Ru", 11.91, -11.9, 2.97], ["Ru", 11.88, -8.92, -5.95], ["Ru", 11.9, -8.92, -2.98], ["Ru", 11.89, -8.91, -0.01], ["Ru", 11.89, -8.91, 2.97], ["Ru", 11.88, -8.91, 5.96], ["Ru", 11.89, -5.94, -8.93], ["Ru", 11.87, -5.95, -5.96], ["Ru", 11.91, -5.92, -2.98], ["Ru", 11.89, -5.94, 0.0], ["Ru", 11.88, -5.94, 2.97], ["Ru", 11.88, -5.94, 5.95], ["Ru", 11.9, -2.97, -5.93], ["Ru", 11.88, -2.97, -2.97], ["Ru", 11.9, -2.97, -0.01], ["Ru", 11.89, -2.97, 2.97], ["Ru", 11.89, 0.0, 0.0], ["Ru", 11.9, 0.0, 2.99], ["Ru", 14.86, -14.85, -2.98], ["Ru", 14.85, -11.88, -2.98], ["Ru", 14.86, -11.9, 0.01], ["Ru", 14.85, -11.87, 2.99], ["Ru", 14.86, -8.91, -5.95], ["Ru", 14.86, -8.92, -2.98], ["Ru", 14.86, -8.92, 0.0], ["Ru", 14.86, -8.9, 2.98], ["Ru", 14.85, -8.9, 5.95], ["Ru", 14.85, -5.93, -5.94], ["Ru", 14.89, -5.95, -2.99], ["Ru", 14.86, -5.92, -0.01], ["Ru", 14.86, -5.95, 2.98], ["Ru", 14.86, -5.94, 5.95], ["Ru", 14.88, -2.98, -5.96], ["Ru", 14.86, -2.96, 0.02], ["Ru", 14.86, -2.96, 3.0], ["Ru", 14.86, 0.0, -0.01], ["Ru", 14.86, 0.01, 2.97]]}, "run_times": ["relaxations with the learned potential PET-MAD, and not DFT, 4 runs (206 to 212 atoms): 27 to 32 s each on 4 vCPUs (AMD EPYC).", "PBEsol relaxation, in VASP, 4 runs (206 to 212 atoms): 563 to 2,952 s each on 32 vCPUs (AMD EPYC, Intel Xeon).", "r²SCAN single point with optical matrix elements, in VASP, 6 runs (206 to 212 atoms): 1,900 to 7,158 s each on 32 vCPUs (AMD EPYC, Intel Xeon).", "PBEsol single point with optical matrix elements, in VASP, 6 runs (206 to 212 atoms): 949 to 2,395 s each on 32 vCPUs (AMD EPYC, Intel Xeon).", "LDA single point with optical matrix elements, in VASP, 6 runs (206 to 212 atoms): 1,034 to 2,216 s each on 32 vCPUs (AMD EPYC, Intel Xeon)."]}